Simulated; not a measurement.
{"formula": "K4Ni3O6", "space_group": "P1", "property": "surface energy and band edges", "of": {"face": "(0 1 0)", "terminations": ["K, with K at 0.16 Å and O at 0.40 Å beneath it as cut", "K, with K at 0.16 Å and O at 0.38 Å beneath it as cut"]}, "method": {"name": "r²SCAN+U (U = 2.4 eV on Ni) on a slab", "program": "dft"}, "notes": ["The cut breaks 19.1 K–O (2.62 to 2.86 Å) bonds per nm², for the two new faces together.", "The slab's two sides differ, so its energy and stress are their means, and any pair of numbers is in the order of the terminations.", "With a U, the d or f electrons at a face may have several states, and no other was sought.", "The slab is bare and stoichiometric. A learned potential (PET-OMat) chose its cut.", "The remaining notes are on the crystal's structure and ground state.", "In our tests on oxides, the gap in r²SCAN with a U missed measured ones by 0.5 eV on average, and was about as often too wide as too narrow.", "r²SCAN+U can choose the wrong magnetic order, or give one to a crystal that really has none.", "With a U, an order of the d orbitals can distort a crystal far more than it really does."], "caution": "Some of these results are doubtful; see the notes after them.", "structure": {"cell": {"a": 5.387, "b": 5.428, "c": 7.769, "alpha": 89.03, "beta": 88.28, "gamma": 68.44}, "sites": [["K", "1a", 0, 0, 0], ["K", "1a", 0.0225, 0.0316, 0.5078], ["K", "1a", 0.6586, 0.672, 0.2611], ["K", "1a", 0.6993, 0.7037, 0.7784], ["Ni", "1a", 0.3012, 0.3093, 0.223], ["Ni", "1a", 0.3516, 0.3512, 0.8925], ["Ni", "1a", 0.375, 0.3902, 0.5608], ["O", "1a", 0.0801, 0.4804, 0.0439], ["O", "1a", 0.1285, 0.5504, 0.3958], ["O", "1a", 0.2178, 0.6254, 0.7295], ["O", "1a", 0.48, 0.0749, 0.0479], ["O", "1a", 0.5269, 0.1497, 0.4003], ["O", "1a", 0.6168, 0.2207, 0.7354]], "relaxed_in": "r²SCAN+U (U = 2.4 eV on Ni)", "starting_structure": "a calculated one from the Materials Project", "slab": {"atoms": 104, "thickness_A": 20.2, "surface_cell": {"a": 5.39, "b": 15.54, "gamma": 88.3}}}, "values": {"mean_surface_energy_J_per_m2": null, "ionisation_energy_eV": null, "electron_affinity_eV": null}, "ground_state": {"method": "r²SCAN+U", "program": "dft", "energy_above_hull_meV_per_atom": 1, "magnetic_order": "antiferromagnetic"}, "notes_on_the_results": {"notes": ["As cut, the slab has an electric field inside, from a polar cut or from charge that passes between its sides, and it wasn't relaxed. Another termination of this face needn't have one. Such a field tilts a slab's levels, and makes its energy depend on its thickness. So its figures are unreliable, and none is given as a value.", "The remaining notes are on the crystal's structure and ground state.", "The crystal's relaxation began in space group C2/m with 13 atoms in the primitive cell, and didn't keep that symmetry."], "on_the_method": {"known_error": "None applies, since it gives no value."}}, "run_times": {"this_property": ["The learned potential PET-OMat, first guess at the structure, which DFT may not use (26 atoms): 19 s on 4 vCPUs (AMD EPYC).", "The learned potential PET-OMat, screening and relaxations of candidate slabs, 4 runs: from 2.2 min (at most 96 atoms, 1 face) to 5.0 min (at most 96 atoms, 10 faces) on 16 vCPUs (AMD EPYC), summing to 14 min.", "r²SCAN+U single point, 6 runs (spin-polarised): from 42 s (26 atoms, 63 k-points) to 18 min (130 atoms, 9 k-points, cell with vacuum) on 16 vCPUs (Intel Xeon), summing to 36 min.", "r²SCAN+U single point with band energies, 2 runs (26 atoms, bands at 1 k-point, spin-polarised): 17 s (24 k-points) and 59 s (54 k-points) on 16 vCPUs (Intel Xeon).", "HSE06 single point with band energies (26 atoms, 24 k-points, bands at 1 k-point, spin-polarised): 2.5 min on 16 vCPUs (Intel Xeon).", "Together these used 14 vCPU-hours.", "These runs were for 3 cuts of its faces together."]}}